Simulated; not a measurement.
{"formula": "RbBaNpO4", "space_group": "I4mm", "property": "magnetic ordering temperature, exchange couplings and magnons", "method": {"name": "r²SCAN+U (U = 1 eV on Np) fit to collinear orders' energies, with a classical Monte Carlo", "program": "The DFT code and UppASD 6.0.2", "known_error": "Our tests had too few crystals with such spins to give its error."}, "notes": ["These values belong to the calculated collinear order, which may well not be the real one, and another order would have others.", "The couplings are from the energies of collinear orders, with the relaxed crystal held. 14 runs were made, in cells of up to 28 atoms. The k-meshes have 16 to 36 points. The order's distortion, which is averaged out of the structure, is left out of these runs too. It lowers the calculated order, so the model can understate that order's stability and its ordering temperature.", "The Curie–Weiss temperature is much rougher than an ordering temperature, and can have the wrong sign where couplings compete.", "With the same couplings, quantum spins S would have mean-field and Curie–Weiss temperatures (S + 1)/S times as large as these classical ones.", "With a U the couplings and magnons may still be too strong. Classical spins order too low, which can hide that in the temperature.", "The remaining notes are on the crystal's structure and ground state.", "The ground state's moments on neptunium are the spins alone, without the orbital moments that spin–orbit coupling brings. The real moments on neptunium, and their order, may be quite different, or they may vanish.", "With spin–orbit coupling a gap in r²SCAN+U is usually too narrow, so it needn't be nearer the real one than the gap without.", "r²SCAN+U can choose the wrong magnetic order, or give one to a crystal that really has none."], "caution": "Some of these results are doubtful; see the notes after them.", "values": {"neel_temperature_K": null}, "structure": {"cell": {"a": 4.441, "c": 13.312}, "sites": [["Rb", "2a", 0, 0, 0], ["Ba", "2a", 0, 0, 0.291], ["Np", "2a", 0, 0, 0.6443], ["O", "2a", 0, 0, 0.4935], ["O", "2a", 0, 0, 0.7956], ["O", "4b", 0, 0.5, 0.158]], "relaxed_in": "r²SCAN+U (U = 1 eV on Np)", "starting_structure": "a calculated one from the Alexandria database"}, "ground_state": {"method": "r²SCAN+U", "program": "dft", "energy_above_hull_meV_per_atom": 0, "magnetic_order": "antiferromagnetic", "kind_of_order_is_decided_in_this_method": false}, "notes_on_the_results": {"notes": ["The fit is too poor for any of the figures below to be given as a value. Such a misfit comes from couplings of more than two spins, from orbitals that are filled differently in different orders, or from longer couplings than could be fitted.", "They are fitted to E = −Σ J e·e over pairs of unit vectors, so a positive J favours parallel spins. There are 4 couplings, out to 8.9 Å, which take in those of longer bonds. Of the couplings, 3 are too small to tell from none, and taken as none. The fit misses the energies by 1.8 meV per spin, where those energies span 7.1 meV per spin. The spins are Np 2.0 μB, by the orders' net moments. Spin–orbit coupling is left out, and the functional describes the f moments of Np badly, so what follows may be far from the truth.", "The chief couplings in meV, each with the first atom's number of such neighbours and how their spins lie: Np–Np −0.25 (8 at 7.36 Å, half opposed).", "All of one atom's couplings add up to: Np 0.00 meV. In such a sum each counts as positive where it favours this order. In the model, parallel spins lie 0.99 meV per spin above this order, with the structure held.", "Cooled in UppASD, the model ends in another collinear order, 0.99 meV per spin below this order. In that state the Np–Np pairs at 7.36 Å that are parallel in this order have a mean cosine of −1.00. The gain is under twice what the fit misses its own energies by, so it doesn't show which state is really lower.", "In a classical Monte Carlo (UppASD) the cooled state orders at 5.9 K, against 7.6 K in mean field. That state isn't the collinear order that was calculated. The Curie–Weiss temperature is −7.6 K for these classical spins.", "The remaining notes are on the crystal's structure and ground state.", "The magnetic order is undecided, since the lowest states are too close to rank with confidence.", "The gap depends on the order: in r²SCAN+U and on the same k-points, another state, with a net moment of 2.0 μB per formula unit, has a gap that is 0.61 eV narrower.", "An order of the f orbitals strains the crystal by up to 0.3% and shifts atoms by up to 0.04 Å, which is averaged out in the structure that is given."]}, "run_times": {"this_property": ["r²SCAN+U single point, 10 runs (spin-polarised): from 34 s (14 atoms, 32 k-points) to 2.9 min (14 atoms, 36 k-points) on 4 vCPUs (Intel Xeon), summing to 18 min.", "r²SCAN+U single point, 4 runs (28 atoms, spin-polarised): from 15 s (18 k-points) to 4.1 min (24 k-points) on 16 vCPUs (AMD EPYC), summing to 5.3 min.", "UppASD, classical Heisenberg Monte Carlo temperature scan with the model's ground state (4 spins and 16 couplings per cell, supercells of some thousands of spins): 18 s on 16 vCPUs (AMD EPYC).", "Together these used 2.7 vCPU-hours."]}}